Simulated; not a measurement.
{"formula": "HfZrO4", "space_group": "P-1", "property": "a dopant's or impurity's charge states, levels and formation energy", "of": {"defect": "Ga on Zr's site"}, "series": ["Guests on Zr's site in HfZrO4 (P-1)", "Ga on Zr's site in different crystals"], "results": {"r²SCAN": {"method": {"name": "r²SCAN supercell at one k-point, searched from several starting structures in PBEsol, corrected for its size, and set against HSE06's band edges, with the energies of the states that are stable or nearly so from a larger supercell of 144 atoms", "program": "VASP 6.6.1 for the supercells and the alignment of the band edges, and our DFT code for the host's permittivities, gap in HSE06 and competing phases, with our own scripts for the search, the relaxations and the size correction", "known_error": "As it's run here, 23 levels of single acceptors were 0.20 eV from measured ones on average, or 48% of their mean depth, and mostly too deep. It gave no value for 1 more, which may be the harder ones. The tests of the method as it's run here weren't blind: the calculation, and our rules for which values count, were refined after results on those cases had been seen, though nothing was fitted to them. With earlier builds and no larger supercell, a blind test missed our pass mark on 15 acceptors, whose depths were 0.20 eV from measured ones on average (75% of the mean depth), and mostly too large. Localised holes have come out as much as 0.8 eV too deep, which for Zn in Ga₂O₃ was 108% of the measured depth. Formation energies were checked only for 8 interstitial 3d metals in Si, and were 0.43 eV (16%) from measured ones on average, and mostly too low.", "formation_energies": "They are VASP's, all lowered by 0.04 eV, which is our DFT code's difference from it on single points at a charge of −1, each with its own elements. That is because VASP's PAW files here are lighter. At a charge of −3 the shifted energy still lies about 0.11 eV below our DFT code's."}, "values": {"host_band_gap_in_HSE06_eV": 5.38, "stable_charges": [1, 0, -1, -2, -3], "transition_levels": [{"charges": "+1/0", "rests_on": "the carrier's orbital in the distorted cell without it, which avoids self-interaction", "above_valence_band_eV": 0.93, "below_conduction_band_eV": 4.45}, {"charges": "0/-1", "rests_on": "the carrier's orbital in the distorted cell without it, which avoids self-interaction", "above_valence_band_eV": 1.05, "below_conduction_band_eV": 4.33, "kind": "hole localised at the defect"}, {"charges": "-1/-2", "above_valence_band_eV": 5.25, "below_conduction_band_eV": 0.12}, {"charges": "-2/-3", "above_valence_band_eV": 5.3, "below_conduction_band_eV": 0.08}], "formation_energy_with_fermi_level_at_valence_band_top_eV": {"+1": 1.58, "0": 2.51, "-1": 3.56, "-2": 8.81, "-3": 14.11}, "formation_energy_with_fermi_level_in_mid_gap_eV": 0.87, "growth_for_these_energies": {"favours_the_defect": "most", "chemical_potentials_from_elements_at_0_K_eV": {"Ga": -3.57, "Zr": -9.04}, "in_equilibrium_with": ["O₂ gas at 1000 K and 1 bar", "solid Ga₂O₃ from the Materials Project", "solid ZrO₂ from the Materials Project"]}, "unpaired_electrons": {"+1": 0, "0": 1, "-1": 0, "-2": 1, "-3": 0}, "capture_of_a_carrier": {"charge_before": 0, "captures": "electron", "zero_phonon_line_eV": 4.33, "relaxation_energy_eV": 1.24, "mean_phonon_energy_meV": 47, "huang_rhys_factor": 26.1, "classical_barrier_to_nonradiative_capture_eV": 1.94, "emission_peak_if_radiative_eV": 3.1, "emission_width_at_300_K_eV": 0.67}, "further_charges_may_be_stable": true}, "bader_charges": {"method": "Bader's partition of r²SCAN's density in our DFT code, on VASP's structures and spins, in units of e. They are usually much smaller than formal charges.", "by_the_cell's_charge": {"+1": {"guest": 1.99, "atom_that_it_replaces": 2.69, "nearest_neighbours": [{"element": "O", "count": 5, "mean_charge": -1.35, "in_the_perfect_crystal": -1.36}]}, "−1": {"guest": 2.01, "atom_that_it_replaces": 2.69, "nearest_neighbours": [{"element": "O", "count": 6, "mean_charge": -1.34, "in_the_perfect_crystal": -1.35}]}, "−2": {"guest": 1.47, "atom_that_it_replaces": 2.69, "nearest_neighbours": [{"element": "O", "count": 3, "mean_charge": -1.33, "in_the_perfect_crystal": -1.33}]}, "−3": {"guest": 0.93, "atom_that_it_replaces": 2.69, "nearest_neighbours": [{"element": "O", "count": 5, "mean_charge": -1.33, "in_the_perfect_crystal": -1.35}]}}}, "second_code": {"method": "Our DFT code repeated the stable states in r²SCAN as single points on VASP's structures and spins, with its own PAW files and its own energies of the elements. It then searched each for a lower electronic state, with the spin free and the atoms held. The structures, the band edges, any change in a larger supercell and any hydrogen-like estimate are taken from the first calculation, so those aren't checked. For a localised carrier only the closed shell at its structure was repeated, since its energy is taken from that.", "levels_above_valence_band": {"(+1/0)": {"VASP_eV": 0.93, "dft_eV": 1.01, "difference_as_percent_of_the_gap": 1.4}, "(0/−1)": {"VASP_eV": 1.05, "dft_eV": 1.04, "difference_as_percent_of_the_gap": -0.1}, "(−1/−2)": {"VASP_eV": 5.25, "dft_eV": 5.31, "difference_as_percent_of_the_gap": 1.1}, "(−2/−3)": {"VASP_eV": 5.3, "dft_eV": 5.35, "difference_as_percent_of_the_gap": 1.0}}, "formation_energy_from_the_elements_in_mid_gap": {"VASP_eV": 6.38, "dft_eV": 6.34, "difference_as_percent": -0.7}, "search_by_charge": {"+1": "It found no state more than 0.05 eV lower.", "−1": "It found no state more than 0.05 eV lower.", "−2": "It found no state more than 0.05 eV lower.", "−3": "It found no state more than 0.05 eV lower."}}, "g0w0": {"method": "Our DFT code ran G₀W₀ from r²SCAN, without spin–orbit coupling, on the host's own cell, with a k-mesh of 3×3×3, and on the defect's closed shells, with the supercell's 72 sites and one k-point. A closed shell's quasiparticle gives the level with the atoms held, and our own code corrects that for the cell's size, taking its charge as a point. VASP's energy of the relaxation that follows is added where an electron leaves, and subtracted where one arrives. A level that takes several electrons at once is the mean of its steps. These levels weren't converged in the cell's size or checked against measurements, and a d or f level can depend strongly on the functional from which G₀W₀ starts.", "host's_gap_eV": 5.74, "levels": {"(−1/−2)": {"r²SCAN's_level_as_percent_of_HSE06's_gap": 98, "no_value_in_G₀W₀": "Some of the charge went to a band."}, "(−2/−3)": {"r²SCAN's_level_as_percent_of_HSE06's_gap": 99, "doubt": "Our DFT code warned of this quasiparticle, or it mixes several of r²SCAN's orbitals.", "G₀W₀'s_level_above_its_valence_band_eV": 5.6, "as_percent_of_its_gap": 98, "steps": [{"from_charge": -3, "to_charge": -2, "G₀W₀'s_level_with_the_atoms_held_eV": 4.66, "r²SCAN's_relaxation_energy_eV": 0.95, "change_in_a_larger_supercell_eV": -0.01}]}}}}, "HSE06": {"method": {"name": "HSE06 supercell at one k-point, with the atoms relaxed from where r²SCAN left them after a search in PBEsol, and corrected for its size, with r²SCAN's changes of energy in a larger supercell of 144 atoms", "program": "Our DFT code, after the semilocal runs in VASP 6.6.1, with our own scripts for the search, the relaxations and the size correction", "known_error": "As it's run here, 22 levels of single acceptors were 0.12 eV from measured ones on average, or 29% of their mean depth. It gave no value for 2 more, which may be the harder ones. The tests of the method as it's run here weren't blind: the calculation, and our rules for which values count, were refined after results on those cases had been seen, though nothing was fitted to them. It usually binds a localised hole less deeply than the study in r²SCAN does."}, "values": {"host_band_gap_eV": 5.45, "stable_charges": [1, -1, -3], "further_charges_may_be_stable": true, "transition_levels": [{"charges": "+1/-1", "above_valence_band_eV": 1.17, "below_conduction_band_eV": 4.28}, {"charges": "-1/-3", "above_valence_band_eV": 5.4, "below_conduction_band_eV": 0.05}]}}, "DD-RSH-CAM": {"method": {"name": "DD-RSH-CAM supercell at one k-point, with the atoms relaxed from where r²SCAN left them after a search in PBEsol, and corrected for its size, with r²SCAN's changes of energy in a larger supercell of 144 atoms", "program": "Our DFT code, after the semilocal runs in VASP 6.6.1, with our own scripts for the search, the relaxations and the size correction", "known_error": "As it's run here, 20 levels of single acceptors were 0.53 eV from measured ones on average, or 122% of their mean depth, and mostly too deep. We count that as a miss. It gave no value for 4 more, which may be the harder ones. The tests of the method as it's run here weren't blind: the calculation, and our rules for which values count, were refined after results on those cases had been seen, though nothing was fitted to them. Localised holes have come out over 1 eV too deep, which for Li in MgO is over 150% of the measured depth."}, "values": {"host_band_gap_eV": 6.53, "stable_charges": [1, -1, -2, -3], "transition_levels": [{"charges": "+1/-1", "above_valence_band_eV": 1.88, "below_conduction_band_eV": 4.64}, {"charges": "-1/-2", "above_valence_band_eV": 6.15, "below_conduction_band_eV": 0.38}, {"charges": "-2/-3", "above_valence_band_eV": 6.18, "below_conduction_band_eV": 0.35}], "further_charges_may_be_stable": true}}}, "formation_energy_from_the_elements_in_mid_gap": {"about": "The guest comes from its element at 0 K, and any atom that it replaces returns to its own, so no compound limits their chemical potentials. The Fermi level is in the middle of HSE06's gap, and each method has its own lowest charge there. The elements have r²SCAN's structures and magnetic orders in each method, but for weak moments and moves worth under 0.05 eV, and any change that r²SCAN found in a larger supercell is added in each. Unless it's noted otherwise, the r²SCAN and rev-vdW-DF2 values are VASP's, shifted by our DFT code's difference from it on single points in r²SCAN. The HSE06 value comes from the same code and supercells as its levels, with no dispersion forces. The rev-vdW-DF2 value comes from single points in VASP on r²SCAN's structures and spins, at each charge within 0.5 eV of the lowest in r²SCAN. HSE06's and rev-vdW-DF2's formation energies haven't been checked against measurements. HSE06's value rests on elemental Zr, and a hybrid is poorly suited to a metal with partly filled d bands.", "r²SCAN": {"program": "VASP, shifted towards our DFT code", "charge": -1, "energy_eV": 6.34}, "HSE06": {"program": "our DFT code", "charge": -1, "energy_eV": 6.39, "by_charge_with_fermi_level_at_valence_band_top_eV": {"+1": 6.77, "−1": 9.11, "−3": 19.91}}, "rev-vdW-DF2": {"program": "VASP, shifted towards our DFT code", "charge": -1, "energy_eV": 6.05}, "agreement": {"on_the_sign": "they agree", "spread_eV": 0.34, "spread_as_percent_of_the_mean_size": 5}}, "explaining_quantities": {"about": "These are for the first supercell, and the charges that came out stable, except those whose energy is only an estimate. Each functional relaxes from the last one's structure, and stops once it's predicted to gain under 8 meV more (16 in r²SCAN, after its first step), so distances may be a few hundredths of an Å off its own minimum, or still the last one's. One k-point can split bonds that should be equal, by as much as 6% for a soft centre in a narrow gap, and so a splitting of that size doesn't show a real distortion. A guest's move off its site may be false too. Orbitals are Kohn–Sham ones at the supercell's one k-point, which misses the band edges, and count from that functional's own valence-band top with no correction for the cell's charge, so they aren't transition levels. The nearest atoms needn't all be bonded.", "host_band_edges_on_r²SCAN's_structure_with_the_mean_potentials_aligned": {"r²SCAN": {"valence_band_top_eV": 0.0, "conduction_band_bottom_eV": 4.29}, "HSE06": {"valence_band_top_eV": -0.7, "conduction_band_bottom_eV": 4.68}}, "host_static_permittivity_in_r²SCAN_principal_values": [15.5, 19.6, 21.4], "r²SCAN": {"moments_and_shares": "within VASP's atomic spheres", "nearest_atoms_of_the_replaced_atom_Å": {"O": [2.06, 2.07, 2.15, 2.16, 2.18, 2.26, 2.27]}, "by_charge": {"+1": {"nearest_atoms_Å": {"O": [1.94, 1.94, 1.95, 2.01, 2.29, 2.41, 3.28]}, "guest_off_its_site_Å": 0.18, "largest_move_of_a_host_atom_Å": 1.09, "the_cell's_moment_μB": 0, "highest_filled_orbital": {"eV": -0.03, "percent_on_the_guest": 0}, "lowest_empty_orbital": {"eV": 3.61, "percent_on_the_guest": 0}}, "0": {"nearest_atoms_Å": {"O": [2.02, 2.03, 2.07, 2.08, 2.11, 2.78]}, "guest_off_its_site_Å": 0.3, "largest_move_of_a_host_atom_Å": 0.27, "percent_of_the_trapped_carrier_on_the_guest": 0}, "-1": {"nearest_atoms_Å": {"O": [1.94, 1.99, 2.04, 2.09, 2.11, 2.26, 2.67]}, "guest_off_its_site_Å": 0.17, "largest_move_of_a_host_atom_Å": 0.25, "the_cell's_moment_μB": 0, "highest_filled_orbital": {"eV": 0.0, "percent_on_the_guest": 0}, "lowest_empty_orbital": {"eV": 4.48, "percent_on_the_guest": 8}}, "-2": {"nearest_atoms_Å": {"O": [1.91, 1.98, 2.04, 2.44, 2.48, 2.57, 2.69]}, "guest_off_its_site_Å": 0.28, "largest_move_of_a_host_atom_Å": 0.23, "the_cell's_moment_μB": 1, "moment_on_the_guest_μB": 0.43, "highest_filled_orbital": {"eV": 3.57, "percent_on_the_guest": 47}, "lowest_empty_orbital": {"eV": 4.47, "percent_on_the_guest": 18}}, "-3": {"nearest_atoms_Å": {"O": [2.09, 2.13, 2.24, 2.45, 2.52, 2.61, 2.62]}, "guest_off_its_site_Å": 0.15, "largest_move_of_a_host_atom_Å": 0.31, "the_cell's_moment_μB": 0, "highest_filled_orbital": {"eV": 3.69, "percent_on_the_guest": 49}, "lowest_empty_orbital": {"eV": 4.53, "percent_on_the_guest": 0}}}}, "HSE06": {"moments_and_shares": "Hirshfeld's and Voronoi's, in our DFT code", "nearest_atoms_of_the_replaced_atom_Å": {"O": [2.05, 2.06, 2.14, 2.16, 2.17, 2.26, 2.27]}, "by_charge": {"+1": {"nearest_atoms_Å": {"O": [2.0, 2.33, 2.49, 3.3]}, "guest_off_its_site_Å": 0.2, "largest_move_of_a_host_atom_Å": 1.12, "the_cell's_moment_μB": 0, "highest_filled_orbital": {"eV": -0.04, "percent_on_the_guest": 0}, "lowest_empty_orbital": {"eV": 5.41, "percent_on_the_guest": 1}}, "-1": {"nearest_atoms_Å": {"O": [1.93, 1.99, 2.03, 2.09, 2.1, 2.26, 2.69]}, "guest_off_its_site_Å": 0.17, "largest_move_of_a_host_atom_Å": 0.27, "the_cell's_moment_μB": 0, "highest_filled_orbital": {"eV": 0.03, "percent_on_the_guest": 0}, "lowest_empty_orbital": {"eV": 5.67, "percent_on_the_guest": 5}}, "-3": {"nearest_atoms_Å": {"O": [2.09, 2.13, 2.27, 2.49, 2.58, 2.66, 2.66]}, "guest_off_its_site_Å": 0.16, "largest_move_of_a_host_atom_Å": 0.37, "the_cell's_moment_μB": 0, "highest_filled_orbital": {"eV": 4.01, "percent_on_the_guest": 46}, "lowest_empty_orbital": {"eV": 5.7, "percent_on_the_guest": 0}}}}, "DD-RSH-CAM": {"moments_and_shares": "Hirshfeld's and Voronoi's, in our DFT code", "nearest_atoms_of_the_replaced_atom_Å": {"O": [2.05, 2.06, 2.13, 2.15, 2.16, 2.26, 2.28]}, "by_charge": {"+1": {"nearest_atoms_Å": {"O": [1.91, 1.99, 2.33, 2.53, 3.28]}, "guest_off_its_site_Å": 0.21, "largest_move_of_a_host_atom_Å": 1.11, "the_cell's_moment_μB": 0, "highest_filled_orbital": {"eV": -0.04, "percent_on_the_guest": 0}, "lowest_empty_orbital": {"eV": 6.56, "percent_on_the_guest": 1}}, "-1": {"nearest_atoms_Å": {"O": [1.98, 2.01, 2.08, 2.08, 2.3, 2.71]}, "guest_off_its_site_Å": 0.17, "largest_move_of_a_host_atom_Å": 0.29, "the_cell's_moment_μB": 0, "highest_filled_orbital": {"eV": -0.01, "percent_on_the_guest": 0}, "lowest_empty_orbital": {"eV": 6.77, "percent_on_the_guest": 4}}, "-2": {"nearest_atoms_Å": {"O": [1.96, 2.01, 2.51, 2.57, 2.58, 2.7]}, "guest_off_its_site_Å": 0.3, "largest_move_of_a_host_atom_Å": 0.25, "the_cell's_moment_μB": 1, "moment_on_the_guest_μB": 0.49, "highest_filled_orbital": {"eV": 4.36, "percent_on_the_guest": 46}, "lowest_empty_orbital": {"eV": 6.69, "percent_on_the_guest": 22}}, "-3": {"nearest_atoms_Å": {"O": [2.08, 2.13, 2.25, 2.53, 2.63, 2.68, 2.68]}, "guest_off_its_site_Å": 0.18, "largest_move_of_a_host_atom_Å": 0.39, "the_cell's_moment_μB": 0, "highest_filled_orbital": {"eV": 4.39, "percent_on_the_guest": 48}, "lowest_empty_orbital": {"eV": 6.78, "percent_on_the_guest": 0}}}}}, "structure": {"host": {"relaxed_in": "r²SCAN", "relaxed_by": "our DFT code", "cell": {"a": 5.133, "b": 5.204, "c": 5.312, "alpha": 89.89, "beta": 80.57, "gamma": 89.85}, "sites": [["Hf", "2i", 0.2229, 0.4587, 0.2084], ["Zr", "2i", 0.2246, 0.0427, 0.7095], ["O", "2i", 0.0505, 0.7554, 0.9784], ["O", "2i", 0.052, 0.7403, 0.4782], ["O", "2i", 0.4289, 0.167, 0.3435], ["O", "2i", 0.4318, 0.3345, 0.8447]], "starting_structure": "an ordered model of a disordered alloy, made by putting other elements into a structure from the Materials Project or the Crystallography Open Database and relaxing it with the learned potential PET-OMat"}, "defect_in_r²SCAN": {"supercell_vectors_Å": [[-6.006, 5.199, -5.218], [-6.042, -5.209, -5.214], [-3.35, 0.023, 10.493]], "the_16_nearest_atoms_from_the_guest_by_charge_Å": {"+1": [["O", -0.68, -1.36, 1.21], ["O", 1.59, -0.94, -0.61], ["O", 1.11, 1.51, 0.52], ["O", -1.26, 1.09, -1.13], ["O", -1.2, 1.17, 1.56], ["O", -1.14, -1.58, -1.42], ["O", 0.56, 0.6, -3.18], ["Hf", 0.41, 2.21, 2.43], ["Hf", -2.22, -2.51, 0.25], ["Hf", -2.19, 2.61, 0.3], ["Zr", -1.81, -0.35, 2.9], ["O", 2.09, -1.83, 2.06], ["Zr", 2.46, -0.44, -2.46], ["Zr", -2.65, -0.42, -2.36], ["O", -3.43, -1.06, -0.49], ["O", 1.61, 0.74, 3.17]], "0": [["O", 1.69, -0.92, -0.1], ["O", 0.72, 0.85, -1.69], ["O", -0.69, -1.15, 1.52], ["O", -1.11, -1.4, -1.04], ["O", -1.53, 1.24, -0.67], ["O", 1.11, 1.55, 0.91], ["O", -1.25, 1.44, 2.02], ["Zr", 2.43, -0.24, -2.0], ["Hf", -2.24, -2.36, 0.63], ["Hf", -0.46, 2.34, -2.38], ["Zr", -2.72, -0.25, -1.98], ["O", 1.23, -1.76, -2.73], ["Hf", -2.21, 2.75, 0.66], ["O", -3.47, -0.92, -0.11], ["Zr", -1.8, -0.18, 3.22], ["O", 2.12, -1.75, 2.51]], "-1": [["O", 1.62, -1.06, -0.19], ["O", 1.0, 1.51, 0.83], ["O", 0.64, 0.7, -1.8], ["O", -0.75, -1.29, 1.46], ["O", -1.61, 1.11, -0.78], ["O", -1.2, -1.54, -1.12], ["O", -1.35, 1.26, 1.92], ["Zr", 2.34, -0.39, -2.09], ["Hf", -0.54, 2.18, -2.48], ["Hf", -2.3, -2.49, 0.55], ["Zr", -2.77, -0.4, -2.06], ["Hf", -2.28, 2.61, 0.57], ["Hf", 0.32, 2.19, 2.72], ["O", 1.14, -1.91, -2.82], ["Zr", -1.88, -0.33, 3.14], ["O", 2.04, -1.89, 2.43]], "-2": [["O", 1.56, -1.08, -0.22], ["O", 0.92, 1.56, 0.8], ["O", 0.47, 0.67, -1.87], ["O", -0.97, -1.56, 1.6], ["O", -1.44, -1.65, -1.17], ["O", -2.0, 1.23, -1.03], ["O", -1.51, 1.2, 1.88], ["Zr", 2.18, -0.44, -2.12], ["Hf", -0.73, 2.14, -2.53], ["Hf", 0.18, 2.15, 2.67], ["Hf", -2.43, 2.54, 0.51], ["Hf", -2.46, -2.55, 0.53], ["O", 0.98, -1.97, -2.83], ["O", 3.29, 1.14, -0.9], ["Zr", -2.91, -0.43, -2.08], ["O", 1.89, -1.97, 2.41]], "-3": [["O", 1.78, -1.05, -0.31], ["O", 1.08, 1.67, 0.76], ["O", 0.6, 0.69, -2.04], ["O", -0.91, -1.6, 1.61], ["O", -1.39, -1.68, -1.26], ["O", -1.94, 1.31, -1.14], ["O", -1.4, 1.23, 1.84], ["Zr", 2.28, -0.41, -2.17], ["Hf", 0.32, 2.18, 2.59], ["Hf", -0.61, 2.16, -2.61], ["Hf", -2.29, 2.56, 0.44], ["Hf", -2.36, -2.54, 0.47], ["Zr", -2.78, -0.4, -2.15], ["Zr", -1.9, -0.39, 3.06], ["O", 2.01, -1.94, 2.35], ["O", 1.11, -1.96, -2.89]]}}}, "notes": {"on all the methods": ["Charges from +1 to −3 were calculated, in a supercell of 72 atoms whose images lie 9.5 Å apart. There, at one mean-value k-point, away from Γ, VASP relaxed 76 defect structures with PBEsol, and then, with r²SCAN, the best at each charge that the defect held. A relaxation stops, often at its first step in the second functional, once it is predicted to gain under 4 meV more in the first or 8 meV in the second (16 after its first step), and that gain is counted. One that runs out of steps may have up to 50 meV left. The size correction (after Kumagai and Oba) uses a static permittivity of 16 to 21 by axis. Of the structures in PBEsol, 24 began from random distortions, at charges of +1, −1, −2 and −3, and ten of these came to no usable end. Where PBEsol left other forms near the best there, the lowest few were relaxed in r²SCAN too. Last, three in PBEsol began from the best structure of a nearby charge. That stage, with its finds carried to nearby charges, lowered the first supercell's own state by 0.10 eV at +1.", "This Ga has no valence electron left to give once the defect's charge is −1, so at +1 the further holes are on the host's atoms.", "Only the nearest neighbours are listed, so longer bonds may be left out.", "Every value leaves out spin–orbit coupling, which in r²SCAN hardly changes the host's gap.", "The host was relaxed with its symmetry kept. On a coarser k-mesh that both codes took, VASP's gap with the supercell's PAW files differs from our DFT code's in HSE06 by −0.027 eV (−0.5%), and in DD-RSH-CAM by −0.047 eV (−0.7%). The conduction-band bottom is set by our DFT code's gap, so depths below it from VASP's cells would change by as much against VASP's own.", "DD-RSH-CAM's share of exact exchange comes from the electronic permittivity in r²SCAN, and wasn't made self-consistent. Fitted to the screening in the random-phase approximation on r²SCAN's bands, its inverse range is 1.49 Å⁻¹.", "The search can still miss a lower structure. In 91 settled defects of a random sample, twelve further random starting structures at each charge that they held lowered the least energy at some Fermi level by over 0.1 eV in 11, in r²SCAN's first supercell. The median of those falls was 0.4 eV (17% of the gap), and the largest 1.9 eV. Counting unstable charges too, 27 of 424 states fell by over 0.1 eV. This record's values include no such further random structures.", "At a charge of +1, the stage with random starts replaced the search's earlier state, for a gain of under 0.5 eV. That earlier state didn't go on to any larger supercell or hybrid, where it could be the lower. ", "To scale any error here, 0.1 eV is 1.9% of this crystal's gap in HSE06. The tests and other runs of ours that the methods' notes cite mostly used earlier builds of the programs."], "on r²SCAN": ["Aligned by the mean electrostatic potential, HSE06's valence-band top lies 0.70 eV below r²SCAN's, and its conduction-band bottom 0.39 eV above r²SCAN's, whose gap is 4.29 eV with the supercell's settings. Unless it is said below, a deep level stays put while those edges move, so its depth changes by that edge's shift.", "With r²SCAN, VASP also relaxed the states that are stable or nearly so in a larger supercell, of 144 atoms whose images lie 12.4 Å apart, and corrected them likewise. That changed their energies by +0.07 eV at +1, +0.01 eV at 0 with the hole trapped, +0.04 eV at −1, +0.03 eV at −2 and +0.02 eV at −3. The results include those changes, while the structures and the relaxation that follows a capture are the first cell's. Any other charge takes the change of the nearest one that was repeated without a trapped carrier. Counting from the valence-band top, the first cell alone gave (+1/0) at 0.99 eV; (0/−1) at 1.02 eV; (−1/−2) at 5.27 eV; (−2/−3) at 5.31 eV.", "At the level (0/−1) the hole is localised on a single O (one with 1 Ga and 2 Hf neighbours). Its energy is taken from the orbital that it empties, in the distorted cell with that orbital filled, since r²SCAN would spread it out, and moves with the valence-band top from r²SCAN to HSE06.", "At a charge of −1, it has 6 O at 1.94 to 2.26 Å, where Zr had 7 O at 2.05 to 2.27 Å (of which 1 O is now 2.67 Å away). At a charge of −2, with one unpaired electron and 53% of the atoms' spin on one Ga, it has 3 O at 1.91 to 2.04 Å, where Zr had 7 O at 2.05 to 2.27 Å (of which 4 O are now 2.44 to 2.69 Å away), and lies 0.3 Å off the site. At a charge of +1, it has 6 O at 1.94 to 2.41 Å, where Zr had 7 O at 2.05 to 2.27 Å (of which 1 O is now 3.28 Å away), and one O atom has moved 1.1 Å away from the defect's site, and two O have formed a bond of 1.49 Å. At a charge of −3, it has 5 O at 2.09 to 2.52 Å, where Zr had 7 O at 2.05 to 2.27 Å (of which 2 O are now 2.61 Å away). At a charge of 0 the defect has the localised hole. 77% of its orbital is on one O. The O's bond to Ga, of 1.99 Å, lengthens by 0.12 Å, and its 2 bonds to Hf, of 2.06 to 2.12 Å, lengthen by between 0.14 and 0.20 Å.", "At a charge of 0 the defect can capture an electron from the conduction-band bottom, which frees 4.33 eV. The atoms then move, by 3.2 amu^½ Å in mass-weighted distance, and give 1.24 eV to phonons, so the emission peaks at 3.10 eV. Of that relaxation, 0.35 eV is the correction for the cell's size, mostly for the ions' polarisation beyond it. The motion and its forces are only those within the cell. By the forces that set off that motion, the phonons' mean energy is 47 meV, and so the Huang–Rhys factor is 26. That makes the band 0.57 eV wide at half its height in the cold, and 0.67 eV at 300 K. The two states' parabolas cross 1.9 eV up, which is the classical barrier to capture without light. Any error in HSE06's gap passes into these energies. Stiff modes rule the phonons' mean energy, so the Huang–Rhys factor is a lower bound. The electron is taken from its band's edge, though by this method it first traps itself in this crystal, by 0.17 eV, which would lower the zero-phonon line by as much. In our tests of an earlier version of this method in GaN, emission peaks were 0.15 to 0.9 eV too low, or 4 to 26% of its gap.", "That near the conduction-band bottom, and at so high a charge, (−1/−2) and (−2/−3) may not lie in the gap at all, given the error of the correction for the cell's size.", "By this method a hole also traps itself in the perfect crystal, by 0.35 eV, so no more than the rest of its depth binds it to the defect.", "O₂ is taken as no richer than at 1000 K and 1 bar, and all else is at 0 K. With the Fermi level less than 1.82 eV below the conduction-band bottom its energy is below zero, so it would form until it had pushed the Fermi level back.", "The level (−1/−2) lies inside r²SCAN's own conduction band, and would leave the gap if it moved with that edge to HSE06's. The level (−2/−3) lies inside r²SCAN's own conduction band, and would leave the gap if it moved with that edge to HSE06's. By this method, the last electron at a charge of −2 and −3 is bound hardly more deeply, if at all, than one that traps itself in the perfect crystal, which gains 0.17 eV with its self-interaction avoided. So it may belong or pass to the host, and those charges may not be stable. The charges 0 and −2 are stable by 0.06 eV at most, which is within this method's error, so they may not all be stable. HSE06 often makes so wide a gap too narrow, by a few tenths of an eV or, in the widest, by over 2 eV, so levels may lie further from one edge or both than is given, and one just inside the true gap may be missed. The edges' error also passes into the formation energies of charged states, and of those with a shallow or localised carrier.", "The search didn't go past a charge of +1, at which two O are bonded to each other. Such a state can often take a further hole, so a higher charge may be stable.", "The chemical potentials rest on energies at 0 K in r²SCAN, by our DFT code, of the elements, the host and any competing phases, each relaxed within its symmetry and searched for lower magnetic states in small cells. Those phases were picked from lists of known and predicted crystals by earlier calculations and learned potentials' estimates, so one may have been missed. Unmeasured cells that seem to be only the host with a little of the guest weren't counted.", "Between the charges +1 and −1 this Ga's Bader charge changes by only 0.02 e, so the carriers that make that difference probably lie mostly on the host's atoms."], "on HSE06": ["Our DFT code then relaxed the perfect cell and six of the defect's structures in HSE06, on the same lattice. The perfect cell's atoms moved by up to 0.02 Å, which gained 0.10 eV, and the defect's structures were given the same moves beforehand. The valence-band top and the gap of 5.45 eV are HSE06's by our DFT code for the crystal's own cell, whose atoms were relaxed likewise, but on a k-mesh and with its symmetry kept. That widened the gap by 0.07 eV.", "At each structure's end our DFT code searched for a lower electronic state, with the net spin free. The atoms were held in that search, so it can miss a state that is lower only once they have moved. For the states that count it found none more than 0.03 eV lower.", "With r²SCAN, VASP also relaxed the states that are stable or nearly so in a larger supercell, of 144 atoms whose images lie 12.4 Å apart, and corrected them likewise. That changed their energies by +0.07 eV at +1, +0.01 eV at 0, +0.04 eV at −1, +0.03 eV at −2 and +0.02 eV at −3. HSE06 wasn't run in that cell, and its energies at those charges are given the same changes. Any other charge takes the change of the nearest one that was repeated without a trapped carrier. Where its own hole is spread and not trapped, that state takes the change of the one without it.", "As the Fermi level rises through the gap, the defect's charge goes from +1 to −1, then −3. (+1/−1) lies 1.17 eV above the valence-band top and 4.28 eV below the conduction-band bottom. It takes more than one electron at once (negative U), and there the charge 0 lies 0.35 eV higher. (−1/−3) lies 5.40 eV above the valence-band top and 0.05 eV below the conduction-band bottom. It takes more than one electron at once, but there the charge −2 lies 0.00 eV higher, so near that a negative U isn't shown.", "Counting from the valence-band top, the study from r²SCAN's energies, in HSE06's gap of 5.38 eV on r²SCAN's structure, has (+1/0) at 0.93 eV; (0/−1) at 1.05 eV; (−1/−2) at 5.25 eV; (−2/−3) at 5.30 eV. That study's energy at a charge of 0 isn't plain r²SCAN's, whose self-interaction tends to spread a carrier. The trapped hole's energy is taken from its orbital, as calculated in the same structure without that carrier.", "At a charge of −1, it has 6 O at 1.93 to 2.26 Å, where Zr had 7 O at 2.04 to 2.27 Å (of which 1 O is now 2.69 Å away). At a charge of −3, it has 4 O at 2.09 to 2.49 Å, where Zr had 7 O at 2.04 to 2.27 Å (of which 3 O are now 2.58 to 2.66 Å away).", "The defect's own relaxation in HSE06 gained 0.06 eV at +1, 0.02 eV at 0, 0.01 eV at −1, 0.02 eV at −2 and 0.04 eV at −3. With self-interaction taken out, the study in r²SCAN traps a hole 1.05 eV from the valence-band top, at a charge of 0. Methods can differ by half an eV or more on such a carrier, even on one structure.", "The following capture's numbers are only for information, and aren't settled, since one of its two states isn't counted as stable. At a charge of 0 the defect can capture an electron from the conduction-band bottom, which frees 4.63 eV. The atoms then move, by 3.4 amu^½ Å in mass-weighted distance, and give 1.45 eV to phonons, so the emission peaks at 3.18 eV. Of that relaxation, 0.36 eV is the correction for the cell's size, mostly for the ions' polarisation beyond it. The motion and its forces are only those within the cell. By the forces that set off that motion, the phonons' mean energy is 46 meV, and so the Huang–Rhys factor is 31. That makes the band 0.61 eV wide at half its height in the cold, and 0.72 eV at 300 K. The two states' parabolas cross 1.7 eV up, which is the classical barrier to capture without light. Any error in HSE06's gap passes into these energies. This capture is at the level (0/−1), 0.82 eV above the valence-band top and 4.63 eV below the conduction-band bottom. That isn't among the levels above, since the state at a charge of 0 misses being stable by 0.35 eV where it comes nearest. In that state, with one unpaired electron and 82% of the atoms' spin on one O, it has 6 O at 1.91 to 2.13 Å, where Zr had 7 O at 2.04 to 2.27 Å (of which 1 O is now 2.80 Å away), and lies 0.3 Å off the site.", "That near the conduction-band bottom, and at so high a charge, (−1/−3) may not lie in the gap at all, given the error of the correction for the cell's size.", "In the study in r²SCAN, the last electron at a charge of −3 is bound hardly more deeply, if at all, than one that traps itself in the perfect crystal, which gains 0.17 eV with its self-interaction avoided. So it may belong or pass to the host, and that charge may not be stable. HSE06 often makes so wide a gap too narrow, by a few tenths of an eV or, in the widest, by over 2 eV, so levels may lie further from one edge or both than is given, and one just inside the true gap may be missed."], "on DD-RSH-CAM": ["Our DFT code then relaxed the perfect cell and six of the defect's structures in DD-RSH-CAM, on the same lattice. The perfect cell's atoms moved by up to 0.06 Å, which gained 0.20 eV, and the defect's structures were given the same moves beforehand. The valence-band top and the gap of 6.53 eV are DD-RSH-CAM's by our DFT code for the crystal's own cell, whose atoms were relaxed likewise, but on a k-mesh and with its symmetry kept. That widened the gap by 0.14 eV. DD-RSH-CAM's share of exact exchange falls from 100% at short range to 21% at long range, which is the inverse of the crystal's electronic permittivity, and is half way between at 0.3 Å. Where a band edge is made of d levels whose shell isn't full, DD-RSH-CAM's gap can be far too wide: by 1 to 3 eV in the monoxides from MnO to NiO (Liu et al., 2020, J. Phys.: Condens. Matter 32, 015502). In our tests it is 0.7 eV too wide in TiO₂, whose shell is empty, and in LiCoO₂, whose cobalt has no moment, it is 6.5 eV where HSE06 gives 4.2.", "At each structure's end our DFT code searched for a lower electronic state, with the net spin free. The atoms were held in that search, so it can miss a state that is lower only once they have moved. For the states that count it found none more than 0.03 eV lower.", "With r²SCAN, VASP also relaxed the states that are stable or nearly so in a larger supercell, of 144 atoms whose images lie 12.4 Å apart, and corrected them likewise. That changed their energies by +0.07 eV at +1, +0.01 eV at 0, +0.04 eV at −1, +0.03 eV at −2 and +0.02 eV at −3. DD-RSH-CAM wasn't run in that cell, and its energies at those charges are given the same changes. Any other charge takes the change of the nearest one that was repeated without a trapped carrier. Where its own hole is spread and not trapped, that state takes the change of the one without it.", "As the Fermi level rises through the gap, the defect's charge goes from +1 to −1, then −2, then −3. (+1/−1) lies 1.88 eV above the valence-band top and 4.64 eV below the conduction-band bottom. It takes more than one electron at once (negative U), and there the charge 0 lies 0.13 eV higher. (−1/−2) lies 6.15 eV above the valence-band top and 0.38 eV below the conduction-band bottom. (−2/−3) lies 6.18 eV above the valence-band top and 0.35 eV below the conduction-band bottom.", "Counting from the valence-band top, the study from r²SCAN's energies, in HSE06's gap of 5.4 eV, has (+1/0) at 0.93 eV; (0/−1) at 1.05 eV; (−1/−2) at 5.25 eV; (−2/−3) at 5.30 eV. That puts (+1/0) 4.45 eV, (0/−1) 4.33 eV, (−1/−2) 0.12 eV and (−2/−3) 0.08 eV below HSE06's conduction-band bottom. That study's energy at a charge of 0 isn't plain r²SCAN's, whose self-interaction tends to spread a carrier. The trapped hole's energy is taken from its orbital, as calculated in the same structure without that carrier.", "At a charge of +1, it has 5 O at 1.91 to 2.33 Å, where Zr had 7 O at 2.04 to 2.28 Å (of which 2 O are now 2.53 to 3.28 Å away), and one O atom has moved 1.1 Å away from the defect's site, and two O have formed a bond of 1.43 Å. At a charge of −3, it has 4 O at 2.08 to 2.53 Å, where Zr had 7 O at 2.04 to 2.28 Å (of which 3 O are now 2.63 to 2.68 Å away).", "The defect's own relaxation in DD-RSH-CAM gained 0.08 eV at +1, 0.87 eV at 0, 0.02 eV at −1, 0.04 eV at −2 and 0.08 eV at −3. With self-interaction taken out, the study in r²SCAN traps a hole 1.05 eV from the valence-band top, at a charge of 0. Methods can differ by half an eV or more on such a carrier, even on one structure.", "The following capture's numbers are only for information, and aren't settled, since one of its two states isn't counted as stable. At a charge of 0 the defect can capture an electron from the conduction-band bottom, which frees 4.77 eV. The atoms then move, by 3.8 amu^½ Å in mass-weighted distance, and give 1.62 eV to phonons, so the emission peaks at 3.15 eV. Of that relaxation, 0.37 eV is the correction for the cell's size, mostly for the ions' polarisation beyond it. The motion and its forces are only those within the cell. By the forces that set off that motion, the phonons' mean energy is 46 meV, and so the Huang–Rhys factor is 35. That makes the band 0.65 eV wide at half its height in the cold, and 0.76 eV at 300 K. The two states' parabolas cross 1.5 eV up, which is the classical barrier to capture without light. Any error in DD-RSH-CAM's gap passes into these energies. This capture is at the level (0/−1), 1.76 eV above the valence-band top and 4.77 eV below the conduction-band bottom. That isn't among the levels above, since the state at a charge of 0 misses being stable by 0.13 eV where it comes nearest. In that state, with one unpaired electron and 88% of the atoms' spin on one O, it has 6 O at 1.91 to 2.16 Å, where Zr had 7 O at 2.04 to 2.28 Å (of which 1 O is now 2.84 Å away), and lies 0.4 Å off the site.", "The charge −2 is stable by only 0.01 eV, which is within this method's error, so it may not be stable at all. In the study in r²SCAN, the last electron at a charge of −2 and −3 is bound hardly more deeply, if at all, than one that traps itself in the perfect crystal, which gains 0.17 eV with its self-interaction avoided. So it may belong or pass to the host, and those charges may not be stable.", "The search didn't go past a charge of +1, at which two O are bonded to each other. Such a state can often take a further hole, so a higher charge may be stable."]}, "run_times": ["HSE06 single point, with a search for lower states, in our DFT code (72 atoms): 23 s on one H200.", "HSE06 relaxation, with a search for lower states, in our DFT code (72 atoms): 20 s on one H200.", "HSE06 band edges of the host in our DFT code (12 atoms): 26 s on 16 vCPUs (AMD EPYC).", "HSE06 relaxation of the host's own cell in our DFT code (12 atoms): 180 s on 8 vCPUs (Intel Xeon).", "HSE06 band edges of the host in our DFT code (12 atoms): 40 s on 8 vCPUs (AMD EPYC).", "HSE06 relaxation, with a search for lower states, in our DFT code, 6 runs (72 atoms): 559 to 2,082 s each on 8 vCPUs (AMD EPYC, Intel Xeon).", "DD-RSH-CAM single point, with a search for lower states, in our DFT code (72 atoms): 27 s on one H200.", "DD-RSH-CAM relaxation, with a search for lower states, in our DFT code (72 atoms): 22 s on one H200.", "DD-RSH-CAM band edges of the host in our DFT code (12 atoms): 32 s on 16 vCPUs (AMD EPYC).", "DD-RSH-CAM relaxation of the host's own cell in our DFT code (12 atoms): 278 s on 8 vCPUs (Intel Xeon).", "DD-RSH-CAM band edges of the host in our DFT code (12 atoms): 132 s on 8 vCPUs (AMD EPYC).", "DD-RSH-CAM relaxation, with a search for lower states, in our DFT code, 6 runs (72 atoms): 851 to 4,714 s each on 8 vCPUs (AMD EPYC, Intel Xeon).", "HSE06 single point, with a search for lower states, in our DFT code (72 atoms): 218 s on 8 vCPUs (AMD EPYC).", "DD-RSH-CAM single point, with a search for lower states, in our DFT code (72 atoms): 313 s on 8 vCPUs (AMD EPYC).", "HSE06 single point of a reference in our DFT code, 2 runs (2 to 4 atoms): 37 to 41 s each on 8 vCPUs (AMD EPYC).", "r²SCAN single point, with a search for lower states, in our DFT code, 6 runs (72 atoms): 45 to 193 s each on 8 vCPUs (AMD EPYC, Intel Xeon).", "r²SCAN single point of a reference in our DFT code, 2 runs (2 to 4 atoms): 4 to 8 s each on 8 vCPUs (AMD EPYC).", "G₀W₀ of the host in our DFT code (12 atoms): 14 s on 16 vCPUs (AMD EPYC).", "G₀W₀ of a doped supercell in our DFT code, 2 runs (72 atoms): 124 to 144 s each on 16 vCPUs (Intel Xeon)."]}